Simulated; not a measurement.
{"material": "amorphous Lu₀.₆Zr₀.₄O₁.₇ on GaN", "family": "amorphous insulators on GaN and silicon carbide", "design": {"channel": "GaN", "host": "Lu", "guest": "Zr", "share": 0.4, "nitrogen": 0}, "what": "one periodic stack of amorphous Lu₀.₆Zr₀.₄O₁.₇ and GaN(0001), with two interfaces", "formula": "Ga120Lu24Zr16H18N120O77", "method": "Quenched from the melt with the learned potential PET-MAD, and partly relaxed in r²SCAN with the channel's inner planes held. The barriers use this stack's line-up, HSE06 edges for the channel, and dielectric-dependent PBE0 edges for the vibrating glass. The channel is two mirrored halves, whose backs are capped with hydrogen and face each other across a gap.", "check_against_measurements": {"summary": "Barriers for holes were compared with 18 photoemission values from three groups, mostly of simple oxides on GaN. A change of insulator within one group's values was 0.63 eV off, against 1.03 eV for predicting no change, but among the metal oxides alone it was hardly better than predicting no change. Barriers for electrons failed the same check (1.6 eV off, no better than no change), and oxynitrides, the interface's own dipole and the other properties are unchecked.", "properties": {"barrier for holes": {"bar": "missed, with an error in a change of 0.63 eV, where 0.5 was allowed and predicting no change gives 1.03", "least_change_taken_as_resolved": "0.65 eV"}}, "failed": {"barrier for electrons": "an error in a change of 1.63 eV, against a bar of 0.50 and 1.60 for predicting no change"}}, "known_limit": "Against 12 measured cases on GaN and SiC, ten of this method's conduction edges were within about 0.8 eV, as often high as low. MgO's was about 3 eV too low, and that of an oxide of Al and Ti 1.5 eV too high. So a change in the barrier for electrons between insulators was no better than predicting none.", "caveats": ["By our own rule, a cell is partly crystallised if its cations' strongest Bragg peak is over half a perfect crystal's. Glassy ones have 0.15 to 0.4 of it, and some lie between.", "The hybrid's gaps of these glasses can miss those of real films by about 2 eV either way. Silica's is 9.9 eV against a measured 8.9 (Afanas'ev and Stesmans, 2000), and MgO's barriers on GaN are 2.3 eV for holes and 0.1 for electrons, against a measured 1.2 and 2.8 (Supardan and colleagues, 2019)."], "quench_ps": 13.8, "partly_crystallised": false, "strongest_bragg_peak_of_the_cations": 0.282, "barriers_ev": {"electrons": 1.556, "holes": 1.048}, "r2scan_gap_at_one_k_point_ev": 2.296, "largest_force_left_ev_angstrom": 0.137, "structure_from_learned_potential": {"lattice_angstrom": [[9.567, 5.524, 0.0], [-9.567, 5.524, 0.0], [0.0, 0.0, 45.193]], "sites_fractional": [["Ga", 0.9975, 0.5017, 0.6234], ["Ga", 0.1618, 0.8296, 0.6186], ["Ga", 0.0028, 0.0005, 0.6216], ["Ga", 0.1643, 0.3344, 0.6201], ["Ga", 0.3323, 0.6702, 0.6191], ["Ga", 0.3333, 0.1671, 0.6204], ["Ga", 0.498, 0.5022, 0.6197], ["Ga", 0.6674, 0.8358, 0.6201], ["Ga", 0.4975, 0.0028, 0.6201], ["Ga", 0.6668, 0.3333, 0.6202], ["Ga", 0.832, 0.67, 0.6213], ["Ga", 0.8347, 0.1669, 0.6213], ["N", 0.1631, 0.6639, 0.6062], ["N", 0.3303, 0.9995, 0.6064], ["N", 0.1676, 0.168, 0.6067], ["N", 0.3313, 0.5021, 0.6061], ["N", 0.5009, 0.8375, 0.6063], ["N", 0.4995, 0.3335, 0.6067], ["N", 0.6656, 0.6687, 0.6067], ["N", 0.8361, 0.0014, 0.6069], ["N", 0.6667, 0.166, 0.6068], ["N", 0.8318, 0.5017, 0.6073], ["N", 0.9982, 0.8347, 0.6059], ["N", 0.9974, 0.336, 0.6074], ["Ga", 0.1656, 0.6654, 0.5632], ["Ga", 0.3331, 0.0001, 0.5631], ["Ga", 0.1666, 0.1665, 0.5635], ["Ga", 0.3329, 0.5, 0.5631], ["Ga", 0.5004, 0.834, 0.5631], ["Ga", 0.5, 0.3332, 0.5633], ["Ga", 0.667, 0.667, 0.5634], ["Ga", 0.8342, 0.0005, 0.5636], ["Ga", 0.6671, 0.1666, 0.5634], ["Ga", 0.8337, 0.5005, 0.5639], ["Ga", 0.9993, 0.8338, 0.5631], ["Ga", 0.9995, 0.3342, 0.5639], ["N", 0.0, 0.5, 0.5492], ["N", 0.1667, 0.8333, 0.5492], ["N", 0.0, 0.0, 0.5492], ["N", 0.1667, 0.3333, 0.5492], ["N", 0.3333, 0.6667, 0.5492], ["N", 0.3333, 0.1667, 0.5492], ["N", 0.5, 0.5, 0.5492], ["N", 0.6667, 0.8333, 0.5492], ["N", 0.5, 0.0, 0.5492], ["N", 0.6667, 0.3333, 0.5492], ["N", 0.8333, 0.6667, 0.5492], ["N", 0.8333, 0.1667, 0.5492], ["Ga", 0.0, 0.5, 0.5059], ["Ga", 0.1667, 0.8333, 0.5059], ["Ga", 0.0, 0.0, 0.5059], ["Ga", 0.1667, 0.3333, 0.5059], ["Ga", 0.3333, 0.6667, 0.5059], ["Ga", 0.3333, 0.1667, 0.5059], ["Ga", 0.5, 0.5, 0.5059], ["Ga", 0.6667, 0.8333, 0.5059], ["Ga", 0.5, 0.0, 0.5059], ["Ga", 0.6667, 0.3333, 0.5059], ["Ga", 0.8333, 0.6667, 0.5059], ["Ga", 0.8333, 0.1667, 0.5059], ["N", 0.1667, 0.6667, 0.4917], ["N", 0.3333, 1.0, 0.4917], ["N", 0.1667, 0.1667, 0.4917], ["N", 0.3333, 0.5, 0.4917], ["N", 0.5, 0.8333, 0.4917], ["N", 0.5, 0.3333, 0.4917], ["N", 0.6667, 0.6667, 0.4917], ["N", 0.8333, 1.0, 0.4917], ["N", 0.6667, 0.1667, 0.4917], ["N", 0.8333, 0.5, 0.4917], ["N", 0.0, 0.8333, 0.4917], ["N", 1.0, 0.3333, 0.4917], ["Ga", 0.1667, 0.6667, 0.4484], ["Ga", 0.3333, 1.0, 0.4484], ["Ga", 0.1667, 0.1667, 0.4484], ["Ga", 0.3333, 0.5, 0.4484], ["Ga", 0.5, 0.8333, 0.4484], ["Ga", 0.5, 0.3333, 0.4484], ["Ga", 0.6667, 0.6667, 0.4484], ["Ga", 0.8333, 1.0, 0.4484], ["Ga", 0.6667, 0.1667, 0.4484], ["Ga", 0.8333, 0.5, 0.4484], ["Ga", 0.0, 0.8333, 0.4484], ["Ga", 1.0, 0.3333, 0.4484], ["N", 0.0, 0.5, 0.4343], ["N", 0.1667, 0.8333, 0.4343], ["N", 0.0, 0.0, 0.4343], ["N", 0.1667, 0.3333, 0.4343], ["N", 0.3333, 0.6667, 0.4343], ["N", 0.3333, 0.1667, 0.4343], ["N", 0.5, 0.5, 0.4343], ["N", 0.6667, 0.8333, 0.4343], ["N", 0.5, 0.0, 0.4343], ["N", 0.6667, 0.3333, 0.4343], ["N", 0.8333, 0.6667, 0.4343], ["N", 0.8333, 0.1667, 0.4343], ["Ga", 0.0, 0.5, 0.391], ["Ga", 0.1667, 0.8333, 0.391], ["Ga", 0.0, 0.0, 0.391], ["Ga", 0.1667, 0.3333, 0.391], ["Ga", 0.3333, 0.6667, 0.391], ["Ga", 0.3333, 0.1667, 0.391], ["Ga", 0.5, 0.5, 0.391], ["Ga", 0.6667, 0.8333, 0.391], ["Ga", 0.5, 0.0, 0.391], ["Ga", 0.6667, 0.3333, 0.391], ["Ga", 0.8333, 0.6667, 0.391], ["Ga", 0.8333, 0.1667, 0.391], ["N", 0.1667, 0.6667, 0.3768], ["N", 0.3333, 1.0, 0.3768], ["N", 0.1667, 0.1667, 0.3768], ["N", 0.3333, 0.5, 0.3768], ["N", 0.5, 0.8333, 0.3768], ["N", 0.5, 0.3333, 0.3768], ["N", 0.6667, 0.6667, 0.3768], ["N", 0.8333, 1.0, 0.3768], ["N", 0.6667, 0.1667, 0.3768], ["N", 0.8333, 0.5, 0.3768], ["N", 0.0, 0.8333, 0.3768], ["N", 1.0, 0.3333, 0.3768], ["H", 0.3333, 1.0, 0.3542], ["H", 0.1667, 0.1667, 0.3542], ["H", 0.3333, 0.5, 0.3542], ["H", 0.5, 0.8333, 0.3542], ["H", 0.6667, 0.6667, 0.3542], ["H", 0.6667, 0.1667, 0.3542], ["H", 0.8333, 0.5, 0.3542], ["H", 0.0, 0.8333, 0.3542], ["H", 1.0, 0.3333, 0.3542], ["Ga", 0.9933, 0.503, 0.0008], ["Ga", 0.1613, 0.8323, 0.9986], ["Ga", 0.996, 0.0055, 0.9986], ["Ga", 0.1665, 0.3368, 0.0093], ["Ga", 0.3279, 0.6683, 0.9999], ["Ga", 0.3307, 0.1632, 0.9993], ["Ga", 0.4938, 0.4956, 0.0004], ["Ga", 0.6605, 0.8325, 0.002], ["Ga", 0.4942, 0.9989, 0.0], ["Ga", 0.6576, 0.3317, 0.9986], ["Ga", 0.8252, 0.6653, 0.9991], ["Ga", 0.8332, 0.1701, 0.0002], ["N", 0.1608, 0.6677, 0.0146], ["N", 0.3273, 0.9965, 0.0143], ["N", 0.1648, 0.1674, 0.0143], ["N", 0.3318, 0.5043, 0.0154], ["N", 0.4932, 0.8326, 0.0149], ["N", 0.4926, 0.3298, 0.0148], ["N", 0.6602, 0.6645, 0.0145], ["N", 0.8303, 0.0017, 0.0145], ["N", 0.6641, 0.1673, 0.0134], ["N", 0.8252, 0.4992, 0.0141], ["N", 0.9949, 0.8358, 0.0124], ["N", 0.9982, 0.337, 0.0147], ["Ga", 0.1662, 0.6675, 0.0573], ["Ga", 0.3325, 0.999, 0.0572], ["Ga", 0.1668, 0.1643, 0.0583], ["Ga", 0.3359, 0.5031, 0.0587], ["Ga", 0.4991, 0.8336, 0.0577], ["Ga", 0.4995, 0.3327, 0.0574], ["Ga", 0.6665, 0.6664, 0.0575], ["Ga", 0.8333, 0.0001, 0.0575], ["Ga", 0.6659, 0.1669, 0.0569], ["Ga", 0.8314, 0.4999, 0.0572], ["Ga", 0.9995, 0.8332, 0.0564], ["Ga", 0.9977, 0.3339, 0.0587], ["N", 0.0, 0.5, 0.0716], ["N", 0.1667, 0.8333, 0.0716], ["N", 0.0, 0.0, 0.0716], ["N", 0.1667, 0.3333, 0.0716], ["N", 0.3333, 0.6667, 0.0716], ["N", 0.3333, 0.1667, 0.0716], ["N", 0.5, 0.5, 0.0716], ["N", 0.6667, 0.8333, 0.0716], ["N", 0.5, 0.0, 0.0716], ["N", 0.6667, 0.3333, 0.0716], ["N", 0.8333, 0.6667, 0.0716], ["N", 0.8333, 0.1667, 0.0716], ["Ga", 0.0, 0.5, 0.1149], ["Ga", 0.1667, 0.8333, 0.1149], ["Ga", 0.0, 0.0, 0.1149], ["Ga", 0.1667, 0.3333, 0.1149], ["Ga", 0.3333, 0.6667, 0.1149], ["Ga", 0.3333, 0.1667, 0.1149], ["Ga", 0.5, 0.5, 0.1149], ["Ga", 0.6667, 0.8333, 0.1149], ["Ga", 0.5, 0.0, 0.1149], ["Ga", 0.6667, 0.3333, 0.1149], ["Ga", 0.8333, 0.6667, 0.1149], ["Ga", 0.8333, 0.1667, 0.1149], ["N", 0.1667, 0.6667, 0.1291], ["N", 0.3333, 1.0, 0.1291], ["N", 0.1667, 0.1667, 0.1291], ["N", 0.3333, 0.5, 0.1291], ["N", 0.5, 0.8333, 0.1291], ["N", 0.5, 0.3333, 0.1291], ["N", 0.6667, 0.6667, 0.1291], ["N", 0.8333, 1.0, 0.1291], ["N", 0.6667, 0.1667, 0.1291], ["N", 0.8333, 0.5, 0.1291], ["N", 0.0, 0.8333, 0.1291], ["N", 1.0, 0.3333, 0.1291], ["Ga", 0.1667, 0.6667, 0.1724], ["Ga", 0.3333, 1.0, 0.1724], ["Ga", 0.1667, 0.1667, 0.1724], ["Ga", 0.3333, 0.5, 0.1724], ["Ga", 0.5, 0.8333, 0.1724], ["Ga", 0.5, 0.3333, 0.1724], ["Ga", 0.6667, 0.6667, 0.1724], ["Ga", 0.8333, 1.0, 0.1724], ["Ga", 0.6667, 0.1667, 0.1724], ["Ga", 0.8333, 0.5, 0.1724], ["Ga", 0.0, 0.8333, 0.1724], ["Ga", 1.0, 0.3333, 0.1724], ["N", 0.0, 0.5, 0.1866], ["N", 0.1667, 0.8333, 0.1866], ["N", 0.0, 0.0, 0.1866], ["N", 0.1667, 0.3333, 0.1866], ["N", 0.3333, 0.6667, 0.1866], ["N", 0.3333, 0.1667, 0.1866], ["N", 0.5, 0.5, 0.1866], ["N", 0.6667, 0.8333, 0.1866], ["N", 0.5, 0.0, 0.1866], ["N", 0.6667, 0.3333, 0.1866], ["N", 0.8333, 0.6667, 0.1866], ["N", 0.8333, 0.1667, 0.1866], ["Ga", 0.0, 0.5, 0.2299], ["Ga", 0.1667, 0.8333, 0.2299], ["Ga", 0.0, 0.0, 0.2299], ["Ga", 0.1667, 0.3333, 0.2299], ["Ga", 0.3333, 0.6667, 0.2299], ["Ga", 0.3333, 0.1667, 0.2299], ["Ga", 0.5, 0.5, 0.2299], ["Ga", 0.6667, 0.8333, 0.2299], ["Ga", 0.5, 0.0, 0.2299], ["Ga", 0.6667, 0.3333, 0.2299], ["Ga", 0.8333, 0.6667, 0.2299], ["Ga", 0.8333, 0.1667, 0.2299], ["N", 0.1667, 0.6667, 0.244], ["N", 0.3333, 1.0, 0.244], ["N", 0.1667, 0.1667, 0.244], ["N", 0.3333, 0.5, 0.244], ["N", 0.5, 0.8333, 0.244], ["N", 0.5, 0.3333, 0.244], ["N", 0.6667, 0.6667, 0.244], ["N", 0.8333, 1.0, 0.244], ["N", 0.6667, 0.1667, 0.244], ["N", 0.8333, 0.5, 0.244], ["N", 0.0, 0.8333, 0.244], ["N", 1.0, 0.3333, 0.244], ["H", 0.3333, 1.0, 0.2666], ["H", 0.1667, 0.1667, 0.2666], ["H", 0.3333, 0.5, 0.2666], ["H", 0.5, 0.8333, 0.2666], ["H", 0.6667, 0.6667, 0.2666], ["H", 0.6667, 0.1667, 0.2666], ["H", 0.8333, 0.5, 0.2666], ["H", 0.0, 0.8333, 0.2666], ["H", 1.0, 0.3333, 0.2666], ["Lu", 0.6253, 0.6506, 0.7296], ["Zr", 0.8421, 0.5079, 0.8287], ["Zr", 0.5327, 0.4092, 0.8004], ["O", 0.1633, 0.3331, 0.6606], ["Lu", 0.0555, 0.2367, 0.9349], ["O", 0.678, 0.6321, 0.8136], ["Zr", 0.0565, 0.7792, 0.7579], ["Lu", 0.6268, 0.184, 0.8749], ["Lu", 0.8806, 0.8141, 0.8136], ["O", 0.6542, 0.3137, 0.6614], ["O", 0.9842, 0.6608, 0.9122], ["O", 0.9489, 0.988, 0.8469], ["O", 0.6674, 0.8543, 0.6613], ["O", 0.8759, 0.6852, 0.8556], ["O", 0.6329, 0.4048, 0.8436], ["O", 0.7818, 0.8553, 0.7257], ["Zr", 0.9692, 0.6611, 0.6867], ["O", 0.4327, 0.4944, 0.83], ["O", 0.7483, 0.0825, 0.8456], ["O", 0.6355, 0.3359, 0.9589], ["O", 0.0921, 0.2965, 0.8456], ["O", 0.8487, 0.6943, 0.6615], ["O", 0.9891, 0.9099, 0.7726], ["O", 0.4677, 0.6839, 0.7104], ["Zr", 0.3258, 0.0477, 0.8189], ["O", 0.6358, 0.4984, 0.9081], ["Lu", 0.6091, 0.574, 0.8653], ["O", 0.027, 0.1546, 0.7231], ["Zr", 0.6618, 0.1772, 0.8042], ["O", 0.7419, 0.3909, 0.7909], ["O", 0.1876, 0.4976, 0.7271], ["O", 0.9226, 0.6077, 0.7338], ["O", 0.3257, 0.1411, 0.9593], ["Zr", 0.2842, 0.9638, 0.687], ["Lu", 0.7138, 0.964, 0.7571], ["O", 0.3814, 0.8891, 0.7158], ["Lu", 0.444, 0.3182, 0.9305], ["O", 0.6353, 0.7838, 0.854], ["Zr", 0.5063, 0.8488, 0.6837], ["O", 0.8578, 0.1812, 0.9597], ["O", 0.8092, 0.6681, 0.958], ["Lu", 0.613, 0.6607, 0.9347], ["O", 0.829, 0.1605, 0.6625], ["Lu", 0.0126, 0.3326, 0.7506], ["O", 0.4772, 0.9992, 0.6623], ["O", 0.8483, 0.3249, 0.7223], ["O", 0.5059, 0.0788, 0.8369], ["Lu", 0.441, 0.775, 0.879], ["O", 0.6476, 0.8363, 0.9617], ["O", 0.0413, 0.5637, 0.8539], ["Lu", 0.3343, 0.99, 0.9308], ["Lu", 0.3389, 0.6831, 0.7477], ["Lu", 0.7341, 0.4238, 0.7432], ["O", 0.8108, 0.3296, 0.899], ["Lu", 0.1853, 0.6615, 0.8118], ["O", 0.3339, 0.5905, 0.7904], ["Lu", 0.7977, 0.4742, 0.9311], ["O", 0.3481, 0.6898, 0.66], ["O", 0.0155, 0.0139, 0.6626], ["O", 0.0122, 0.0361, 0.9581], ["O", 0.1528, 0.8231, 0.957], ["O", 0.6107, 0.9786, 0.8958], ["Lu", 0.16, 0.1213, 0.7574], ["O", 0.4823, 0.6286, 0.8978], ["Lu", 0.1734, 0.1842, 0.6878], ["Lu", 0.2993, 0.5057, 0.6866], ["O", 0.1493, 0.8178, 0.6596], ["O", 0.7968, 0.8484, 0.9098], ["Zr", 0.1469, 0.6294, 0.934], ["O", 0.4655, 0.1621, 0.9032], ["Zr", 0.7837, 0.9594, 0.8743], ["O", 0.7566, 0.9097, 0.8006], ["O", 0.3362, 0.1576, 0.6627], ["O", 0.2365, 0.2611, 0.9121], ["Zr", 0.7197, 0.2112, 0.6907], ["O", 0.1174, 0.9446, 0.8961], ["O", 0.2727, 0.091, 0.7191], ["O", 0.552, 0.0064, 0.7759], ["O", 0.1923, 0.8552, 0.8364], ["O", 0.4694, 0.4845, 0.9606], ["O", 0.335, 0.32, 0.7824], ["O", 0.2955, 0.6492, 0.9602], ["O", 0.6785, 0.5131, 0.7058], ["Zr", 0.0754, 0.7643, 0.874], ["O", 0.554, 0.7503, 0.7648], ["Zr", 0.5372, 0.7173, 0.8103], ["O", 0.607, 0.5033, 0.7622], ["Lu", 0.9149, 0.1264, 0.8157], ["O", 0.9672, 0.6688, 0.799], ["O", 0.2486, 1.0, 0.7766], ["Lu", 0.8463, 0.9903, 0.6891], ["O", 0.108, 0.8312, 0.7134], ["O", 0.4943, 0.995, 0.9589], ["O", 0.0771, 0.4471, 0.7947], ["O", 0.9791, 0.5059, 0.9604], ["O", 0.2186, 0.7546, 0.7695], ["Lu", 0.9709, 0.8507, 0.9344], ["Lu", 0.6772, 0.0154, 0.9407], ["O", 0.3575, 0.3643, 0.7086], ["Zr", 0.2297, 0.3909, 0.8076], ["O", 0.0994, 0.4473, 0.9105], ["Lu", 0.1425, 0.1437, 0.8736], ["O", 0.2633, 0.7835, 0.9004], ["O", 0.2755, 0.1722, 0.8377], ["O", 0.077, 0.219, 0.7837], ["O", 0.4945, 0.2035, 0.7895], ["O", 0.8227, 0.3213, 0.8393], ["O", 0.6707, 0.0207, 0.71], ["O", 0.8182, 0.1759, 0.7793], ["O", 0.3903, 0.7465, 0.8342], ["Lu", 0.4295, 0.061, 0.7487], ["O", 0.5678, 0.2306, 0.7184], ["Zr", 0.513, 0.3592, 0.6861], ["Zr", 0.9782, 0.3623, 0.8739], ["O", 0.4825, 0.4899, 0.6601], ["O", 0.992, 0.5213, 0.664], ["O", 0.9479, 0.1559, 0.8953]]}, "structure_after_r2scan": {"lattice_angstrom": [[9.567, 5.524, 0.0], [-9.567, 5.524, 0.0], [0.0, 0.0, 45.193]], "sites_fractional": [["Ga", 0.9985, 0.5035, 0.6234], ["Ga", 0.1637, 0.8308, 0.6186], ["Ga", 0.0063, 0.0025, 0.6213], ["Ga", 0.167, 0.3357, 0.6205], ["Ga", 0.3348, 0.6708, 0.6194], ["Ga", 0.3356, 0.1678, 0.6206], ["Ga", 0.5008, 0.5025, 0.6196], ["Ga", 0.6697, 0.8369, 0.6197], ["Ga", 0.4991, 0.003, 0.6199], ["Ga", 0.6695, 0.3337, 0.6201], ["Ga", 0.8344, 0.6727, 0.6213], ["Ga", 0.8371, 0.1679, 0.6208], ["N", 0.1653, 0.6647, 0.6064], ["N", 0.3321, 0.0003, 0.6062], ["N", 0.1707, 0.1703, 0.6066], ["N", 0.3338, 0.503, 0.6062], ["N", 0.5027, 0.8381, 0.6061], ["N", 0.5019, 0.3338, 0.6065], ["N", 0.6675, 0.6697, 0.6064], ["N", 0.839, 0.0027, 0.6067], ["N", 0.6687, 0.1663, 0.6066], ["N", 0.8333, 0.5036, 0.6072], ["N", 0.0008, 0.8364, 0.6056], ["N", 0.0002, 0.3381, 0.6075], ["Ga", 0.1658, 0.6655, 0.5634], ["Ga", 0.3332, 0.0002, 0.5632], ["Ga", 0.1671, 0.167, 0.5636], ["Ga", 0.3332, 0.5002, 0.5633], ["Ga", 0.5005, 0.8341, 0.5632], ["Ga", 0.5002, 0.3331, 0.5634], ["Ga", 0.6672, 0.6671, 0.5634], ["Ga", 0.8346, 0.0007, 0.5636], ["Ga", 0.6671, 0.1665, 0.5634], ["Ga", 0.8339, 0.5009, 0.564], ["Ga", 0.9996, 0.8339, 0.5631], ["Ga", 0.0001, 0.3347, 0.5641], ["N", 0.0, 0.5, 0.5492], ["N", 0.1667, 0.8333, 0.5492], ["N", 0.0, 0.0, 0.5492], ["N", 0.1667, 0.3333, 0.5492], ["N", 0.3333, 0.6667, 0.5492], ["N", 0.3333, 0.1667, 0.5492], ["N", 0.5, 0.5, 0.5492], ["N", 0.6667, 0.8333, 0.5492], ["N", 0.5, 0.0, 0.5492], ["N", 0.6667, 0.3333, 0.5492], ["N", 0.8333, 0.6667, 0.5492], ["N", 0.8333, 0.1667, 0.5492], ["Ga", 0.0, 0.5, 0.5059], ["Ga", 0.1667, 0.8333, 0.5059], ["Ga", 0.0, 0.0, 0.5059], ["Ga", 0.1667, 0.3333, 0.5059], ["Ga", 0.3333, 0.6667, 0.5059], ["Ga", 0.3333, 0.1667, 0.5059], ["Ga", 0.5, 0.5, 0.5059], ["Ga", 0.6667, 0.8333, 0.5059], ["Ga", 0.5, 0.0, 0.5059], ["Ga", 0.6667, 0.3333, 0.5059], ["Ga", 0.8333, 0.6667, 0.5059], ["Ga", 0.8333, 0.1667, 0.5059], ["N", 0.1667, 0.6667, 0.4917], ["N", 0.3333, 1.0, 0.4917], ["N", 0.1667, 0.1667, 0.4917], ["N", 0.3333, 0.5, 0.4917], ["N", 0.5, 0.8333, 0.4917], ["N", 0.5, 0.3333, 0.4917], ["N", 0.6667, 0.6667, 0.4917], ["N", 0.8333, 1.0, 0.4917], ["N", 0.6667, 0.1667, 0.4917], ["N", 0.8333, 0.5, 0.4917], ["N", 0.0, 0.8333, 0.4917], ["N", 1.0, 0.3333, 0.4917], ["Ga", 0.1667, 0.6667, 0.4484], ["Ga", 0.3333, 1.0, 0.4484], ["Ga", 0.1667, 0.1667, 0.4484], ["Ga", 0.3333, 0.5, 0.4484], ["Ga", 0.5, 0.8333, 0.4484], ["Ga", 0.5, 0.3333, 0.4484], ["Ga", 0.6667, 0.6667, 0.4484], ["Ga", 0.8333, 1.0, 0.4484], ["Ga", 0.6667, 0.1667, 0.4484], ["Ga", 0.8333, 0.5, 0.4484], ["Ga", 0.0, 0.8333, 0.4484], ["Ga", 1.0, 0.3333, 0.4484], ["N", 0.0, 0.5, 0.4343], ["N", 0.1667, 0.8333, 0.4343], ["N", 0.0, 0.0, 0.4343], ["N", 0.1667, 0.3333, 0.4343], ["N", 0.3333, 0.6667, 0.4343], ["N", 0.3333, 0.1667, 0.4343], ["N", 0.5, 0.5, 0.4343], ["N", 0.6667, 0.8333, 0.4343], ["N", 0.5, 0.0, 0.4343], ["N", 0.6667, 0.3333, 0.4343], ["N", 0.8333, 0.6667, 0.4343], ["N", 0.8333, 0.1667, 0.4343], ["Ga", 0.0, 0.5, 0.391], ["Ga", 0.1667, 0.8333, 0.391], ["Ga", 0.0, 0.0, 0.391], ["Ga", 0.1667, 0.3333, 0.391], ["Ga", 0.3333, 0.6667, 0.391], ["Ga", 0.3333, 0.1667, 0.391], ["Ga", 0.5, 0.5, 0.391], ["Ga", 0.6667, 0.8333, 0.391], ["Ga", 0.5, 0.0, 0.391], ["Ga", 0.6667, 0.3333, 0.391], ["Ga", 0.8333, 0.6667, 0.391], ["Ga", 0.8333, 0.1667, 0.391], ["N", 0.1667, 0.6667, 0.3768], ["N", 0.3333, 1.0, 0.3768], ["N", 0.1667, 0.1667, 0.3768], ["N", 0.3333, 0.5, 0.3768], ["N", 0.5, 0.8333, 0.3768], ["N", 0.5, 0.3333, 0.3768], ["N", 0.6667, 0.6667, 0.3768], ["N", 0.8333, 1.0, 0.3768], ["N", 0.6667, 0.1667, 0.3768], ["N", 0.8333, 0.5, 0.3768], ["N", 0.0, 0.8333, 0.3768], ["N", 1.0, 0.3333, 0.3768], ["H", 0.3333, 1.0, 0.3542], ["H", 0.1667, 0.1667, 0.3542], ["H", 0.3333, 0.5, 0.3542], ["H", 0.5, 0.8333, 0.3542], ["H", 0.6667, 0.6667, 0.3542], ["H", 0.6667, 0.1667, 0.3542], ["H", 0.8333, 0.5, 0.3542], ["H", 0.0, 0.8333, 0.3542], ["H", 1.0, 0.3333, 0.3542], ["Ga", 0.9971, 0.5008, 0.0006], ["Ga", 0.1653, 0.8292, 0.9987], ["Ga", 0.9992, 0.0013, 0.9987], ["Ga", 0.1696, 0.3352, 0.0099], ["Ga", 0.3311, 0.6652, 0.9998], ["Ga", 0.3344, 0.1601, 0.9988], ["Ga", 0.497, 0.4924, 0.0001], ["Ga", 0.6641, 0.83, 0.0016], ["Ga", 0.4973, 0.9963, 0.0], ["Ga", 0.6616, 0.3286, 0.9985], ["Ga", 0.8288, 0.6618, 0.9992], ["Ga", 0.8385, 0.1685, 0.0001], ["N", 0.1646, 0.665, 0.0146], ["N", 0.3307, 0.9941, 0.0144], ["N", 0.1685, 0.1658, 0.0141], ["N", 0.336, 0.5021, 0.0153], ["N", 0.4968, 0.83, 0.0146], ["N", 0.4962, 0.3269, 0.0147], ["N", 0.6635, 0.6622, 0.0142], ["N", 0.8337, 0.999, 0.0145], ["N", 0.6678, 0.1643, 0.0134], ["N", 0.8288, 0.4964, 0.0142], ["N", 0.9982, 0.8323, 0.0128], ["N", 0.0013, 0.3354, 0.0151], ["Ga", 0.1666, 0.6672, 0.0573], ["Ga", 0.3329, 0.9987, 0.0571], ["Ga", 0.1672, 0.1638, 0.0581], ["Ga", 0.3367, 0.5033, 0.0586], ["Ga", 0.4995, 0.8334, 0.0574], ["Ga", 0.4998, 0.3323, 0.0572], ["Ga", 0.6668, 0.6661, 0.0572], ["Ga", 0.8335, 0.9998, 0.0573], ["Ga", 0.6663, 0.1666, 0.0567], ["Ga", 0.8318, 0.4995, 0.057], ["Ga", 0.9998, 0.8326, 0.0564], ["Ga", 0.9977, 0.3338, 0.0587], ["N", 0.0, 0.5, 0.0716], ["N", 0.1667, 0.8333, 0.0716], ["N", 0.0, 0.0, 0.0716], ["N", 0.1667, 0.3333, 0.0716], ["N", 0.3333, 0.6667, 0.0716], ["N", 0.3333, 0.1667, 0.0716], ["N", 0.5, 0.5, 0.0716], ["N", 0.6667, 0.8333, 0.0716], ["N", 0.5, 0.0, 0.0716], ["N", 0.6667, 0.3333, 0.0716], ["N", 0.8333, 0.6667, 0.0716], ["N", 0.8333, 0.1667, 0.0716], ["Ga", 0.0, 0.5, 0.1149], ["Ga", 0.1667, 0.8333, 0.1149], ["Ga", 0.0, 0.0, 0.1149], ["Ga", 0.1667, 0.3333, 0.1149], ["Ga", 0.3333, 0.6667, 0.1149], ["Ga", 0.3333, 0.1667, 0.1149], ["Ga", 0.5, 0.5, 0.1149], ["Ga", 0.6667, 0.8333, 0.1149], ["Ga", 0.5, 0.0, 0.1149], ["Ga", 0.6667, 0.3333, 0.1149], ["Ga", 0.8333, 0.6667, 0.1149], ["Ga", 0.8333, 0.1667, 0.1149], ["N", 0.1667, 0.6667, 0.1291], ["N", 0.3333, 1.0, 0.1291], ["N", 0.1667, 0.1667, 0.1291], ["N", 0.3333, 0.5, 0.1291], ["N", 0.5, 0.8333, 0.1291], ["N", 0.5, 0.3333, 0.1291], ["N", 0.6667, 0.6667, 0.1291], ["N", 0.8333, 1.0, 0.1291], ["N", 0.6667, 0.1667, 0.1291], ["N", 0.8333, 0.5, 0.1291], ["N", 0.0, 0.8333, 0.1291], ["N", 1.0, 0.3333, 0.1291], ["Ga", 0.1667, 0.6667, 0.1724], ["Ga", 0.3333, 1.0, 0.1724], ["Ga", 0.1667, 0.1667, 0.1724], ["Ga", 0.3333, 0.5, 0.1724], ["Ga", 0.5, 0.8333, 0.1724], ["Ga", 0.5, 0.3333, 0.1724], ["Ga", 0.6667, 0.6667, 0.1724], ["Ga", 0.8333, 1.0, 0.1724], ["Ga", 0.6667, 0.1667, 0.1724], ["Ga", 0.8333, 0.5, 0.1724], ["Ga", 0.0, 0.8333, 0.1724], ["Ga", 1.0, 0.3333, 0.1724], ["N", 0.0, 0.5, 0.1866], ["N", 0.1667, 0.8333, 0.1866], ["N", 0.0, 0.0, 0.1866], ["N", 0.1667, 0.3333, 0.1866], ["N", 0.3333, 0.6667, 0.1866], ["N", 0.3333, 0.1667, 0.1866], ["N", 0.5, 0.5, 0.1866], ["N", 0.6667, 0.8333, 0.1866], ["N", 0.5, 0.0, 0.1866], ["N", 0.6667, 0.3333, 0.1866], ["N", 0.8333, 0.6667, 0.1866], ["N", 0.8333, 0.1667, 0.1866], ["Ga", 0.0, 0.5, 0.2299], ["Ga", 0.1667, 0.8333, 0.2299], ["Ga", 0.0, 0.0, 0.2299], ["Ga", 0.1667, 0.3333, 0.2299], ["Ga", 0.3333, 0.6667, 0.2299], ["Ga", 0.3333, 0.1667, 0.2299], ["Ga", 0.5, 0.5, 0.2299], ["Ga", 0.6667, 0.8333, 0.2299], ["Ga", 0.5, 0.0, 0.2299], ["Ga", 0.6667, 0.3333, 0.2299], ["Ga", 0.8333, 0.6667, 0.2299], ["Ga", 0.8333, 0.1667, 0.2299], ["N", 0.1667, 0.6667, 0.244], ["N", 0.3333, 1.0, 0.244], ["N", 0.1667, 0.1667, 0.244], ["N", 0.3333, 0.5, 0.244], ["N", 0.5, 0.8333, 0.244], ["N", 0.5, 0.3333, 0.244], ["N", 0.6667, 0.6667, 0.244], ["N", 0.8333, 1.0, 0.244], ["N", 0.6667, 0.1667, 0.244], ["N", 0.8333, 0.5, 0.244], ["N", 0.0, 0.8333, 0.244], ["N", 1.0, 0.3333, 0.244], ["H", 0.3333, 1.0, 0.2666], ["H", 0.1667, 0.1667, 0.2666], ["H", 0.3333, 0.5, 0.2666], ["H", 0.5, 0.8333, 0.2666], ["H", 0.6667, 0.6667, 0.2666], ["H", 0.6667, 0.1667, 0.2666], ["H", 0.8333, 0.5, 0.2666], ["H", 0.0, 0.8333, 0.2666], ["H", 1.0, 0.3333, 0.2666], ["Lu", 0.6394, 0.654, 0.7289], ["Zr", 0.8598, 0.5065, 0.8277], ["Zr", 0.5473, 0.4122, 0.7994], ["O", 0.1733, 0.3375, 0.6609], ["Lu", 0.0768, 0.2309, 0.9358], ["O", 0.6915, 0.6359, 0.8115], ["Zr", 0.0715, 0.7794, 0.7584], ["Lu", 0.6379, 0.1651, 0.8751], ["Lu", 0.8937, 0.8156, 0.8136], ["O", 0.6594, 0.3099, 0.6609], ["O", 0.9963, 0.6523, 0.9121], ["O", 0.9661, 0.9852, 0.8468], ["O", 0.673, 0.8593, 0.6605], ["O", 0.8893, 0.6828, 0.8549], ["O", 0.6513, 0.407, 0.8416], ["O", 0.7968, 0.8582, 0.7249], ["Zr", 0.9664, 0.6646, 0.6869], ["O", 0.449, 0.4933, 0.8301], ["O", 0.8132, 0.1205, 0.8582], ["O", 0.6476, 0.3278, 0.9586], ["O", 0.1134, 0.293, 0.8464], ["O", 0.8537, 0.7083, 0.661], ["O", 0.9988, 0.907, 0.7724], ["O", 0.4821, 0.6887, 0.71], ["Zr", 0.3459, 0.0395, 0.8186], ["O", 0.6484, 0.4907, 0.9078], ["Lu", 0.6273, 0.5715, 0.8649], ["O", 0.0374, 0.1568, 0.724], ["Zr", 0.6773, 0.1895, 0.8005], ["O", 0.756, 0.3997, 0.7889], ["O", 0.2033, 0.4998, 0.7276], ["O", 0.933, 0.6126, 0.7341], ["O", 0.3374, 0.1351, 0.9592], ["Zr", 0.2876, 0.9624, 0.6868], ["Lu", 0.7307, 0.9675, 0.757], ["O", 0.3885, 0.8895, 0.7154], ["Lu", 0.4597, 0.3101, 0.93], ["O", 0.6539, 0.7844, 0.8541], ["Zr", 0.5126, 0.8519, 0.6838], ["O", 0.8703, 0.1765, 0.9599], ["O", 0.8183, 0.6595, 0.9581], ["Lu", 0.626, 0.6535, 0.9346], ["O", 0.8375, 0.1631, 0.6617], ["Lu", 0.0272, 0.3314, 0.7506], ["O", 0.4781, 0.9962, 0.6616], ["O", 0.8628, 0.3278, 0.7224], ["O", 0.5373, 0.0784, 0.8343], ["Lu", 0.4551, 0.766, 0.8796], ["O", 0.6576, 0.832, 0.961], ["O", 0.0494, 0.554, 0.8536], ["Lu", 0.3378, 0.9778, 0.9304], ["Lu", 0.3549, 0.6848, 0.7484], ["Lu", 0.7474, 0.4278, 0.7419], ["O", 0.817, 0.3251, 0.8973], ["Lu", 0.2007, 0.6573, 0.8125], ["O", 0.351, 0.5912, 0.7907], ["Lu", 0.809, 0.4664, 0.9305], ["O", 0.3554, 0.69, 0.66], ["O", 0.0261, 0.022, 0.662], ["O", 0.0234, 0.0263, 0.9585], ["O", 0.1602, 0.8164, 0.9576], ["O", 0.6233, 0.9657, 0.8965], ["Lu", 0.1687, 0.1175, 0.7587], ["O", 0.4967, 0.6194, 0.8973], ["Lu", 0.1827, 0.1874, 0.6886], ["Lu", 0.3129, 0.5085, 0.6871], ["O", 0.1512, 0.8186, 0.6593], ["O", 0.8108, 0.8284, 0.9097], ["Zr", 0.1538, 0.6123, 0.9329], ["O", 0.4779, 0.148, 0.9034], ["Zr", 0.8076, 0.9482, 0.8766], ["O", 0.7676, 0.9197, 0.8026], ["O", 0.342, 0.1588, 0.6624], ["O", 0.2558, 0.2555, 0.9122], ["Zr", 0.7341, 0.2158, 0.6907], ["O", 0.1347, 0.9366, 0.8968], ["O", 0.2823, 0.0931, 0.719], ["O", 0.5679, 0.0125, 0.7731], ["O", 0.2116, 0.8498, 0.8372], ["O", 0.48, 0.4766, 0.9602], ["O", 0.3459, 0.3175, 0.7825], ["O", 0.3007, 0.6375, 0.9602], ["O", 0.6971, 0.5191, 0.7038], ["Zr", 0.0868, 0.7546, 0.8737], ["O", 0.5724, 0.7533, 0.7647], ["Zr", 0.5532, 0.7184, 0.8103], ["O", 0.613, 0.4999, 0.7604], ["Lu", 0.9251, 0.134, 0.8172], ["O", 0.9834, 0.6703, 0.7991], ["O", 0.2606, 0.9967, 0.7769], ["Lu", 0.853, 0.9892, 0.688], ["O", 0.115, 0.8328, 0.7132], ["O", 0.499, 0.9861, 0.9591], ["O", 0.0933, 0.4438, 0.7949], ["O", 0.9872, 0.4988, 0.9603], ["O", 0.2321, 0.7519, 0.7703], ["Lu", 0.9856, 0.8412, 0.935], ["Lu", 0.6843, 0.013, 0.9414], ["O", 0.3704, 0.3668, 0.7084], ["Zr", 0.245, 0.389, 0.8081], ["O", 0.1023, 0.4294, 0.9105], ["Lu", 0.1618, 0.1362, 0.8737], ["O", 0.2744, 0.7713, 0.9007], ["O", 0.299, 0.162, 0.8386], ["O", 0.087, 0.2129, 0.7856], ["O", 0.5058, 0.2051, 0.7881], ["O", 0.8398, 0.3139, 0.8336], ["O", 0.6821, 0.0234, 0.7094], ["O", 0.8343, 0.1787, 0.7783], ["O", 0.407, 0.7468, 0.8347], ["Lu", 0.4405, 0.0644, 0.7476], ["O", 0.5804, 0.2354, 0.7176], ["Zr", 0.5241, 0.3599, 0.686], ["Zr", 0.9774, 0.3352, 0.8731], ["O", 0.4921, 0.4897, 0.6597], ["O", 0.9838, 0.5226, 0.6638], ["O", 0.9732, 0.1363, 0.8983]]}, "definitions": "The barrier for holes is the channel's valence edge less the insulator's, and that for electrons is the insulator's conduction edge less the channel's. By our own rule, the glass's valence edge passes over one filled level for every 20 anions, which in oxides usually puts it 0.2 to 0.7 eV under the highest, and with nitrogen can put it further. Its conduction edge passes over up to as many empty levels that are spread over fewer than ten atoms.", "run_times": ["r²SCAN and HSE06 on the channel's crystal (4 atoms): 11 s on 16 vCPUs (Intel Xeon).", "melt, quench and vibrations of the glass with PET-MAD, 6 runs (100 atoms): 1,894 to 2,668 s each on 4 vCPUs (AMD EPYC).", "r²SCAN relaxation of the glass in the DFT code, 6 runs (100 atoms): 216 to 602 s each on 16 vCPUs (AMD EPYC).", "levels of the glass in the DFT code, once with HSE06 and twice with dielectric-dependent PBE0, 6 runs (100 atoms): 391 to 844 s each on 16 vCPUs (AMD EPYC, Intel Xeon).", "melt and quench of the insulator on the channel with PET-MAD, 10 runs (285 atoms): 1,438 to 1,776 s each on 16 vCPUs (AMD EPYC).", "r²SCAN relaxation of the stack in the DFT code, 10 runs (375 atoms): 479 to 1,778 s each on 16 vCPUs (AMD EPYC, Intel Xeon)."]}